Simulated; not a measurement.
{"title": "HI breaking the Ge–Ge dimer bond of (*Ge)₂(*GeI)GeI, on Ge(100)-(2×1), with one I on each dimer atom", "sort": "cleavage of a dimer bond", "process": "chemical etching, by neutral molecules or atoms in a vacuum, with no ions, light or solvent", "equation": "(*Ge)₂(*GeI)GeI + HI(g) → (*Ge)₂GeI₂ + *GeHI", "notation": "A star marks an atom that is bound to the rest of the solid, a dot a dangling bond, and (g) one molecule or atom in the gas.", "surface": "Ge(100)-(2×1), with one I on each dimer atom. It was made from the H-ended face, with I in place of each H.", "molecules": ["HI, hydrogen iodide"], "series": [{"series": "A molecule breaks one of a surface atom's bonds (the proton's relay: none; the surface: Ge(100)-(2×1), with one I on each dimer atom; the site: 1; the bond: to *GeI (a dimer bond); the atom's end groups: I; the atom's bonds to the solid: 3)", "what_changes": "the etchant", "here": "HI"}, {"series": "A molecule breaks one of a surface atom's bonds (the etchant: HI; the proton's relay: none; the surface: Ge(100)-(2×1), with one I on each dimer atom; the site: 1; the atom's end groups: I; the atom's bonds to the solid: 3; the kind of bond: one to the solid)", "what_changes": "the bond", "here": "to *GeI (a dimer bond)"}, {"series": "A molecule breaks one of a surface atom's bonds (the etchant: HI; the proton's relay: none; the atom's end groups: I; the atom's bonds to the solid: 3; the kind of bond: one to the solid)", "what_changes": "the surface and its site, and where an atom has unlike bonds the one that breaks", "here": "Ge(100)-(2×1), with one I on each dimer atom; site 1; (*Ge)₂(*GeI)GeI; bond to *GeI (a dimer bond)"}, {"series": "A molecule breaks one of a surface atom's bonds (the etchant: HX; the proton's relay: none; the surface: Ge(100)-(2×1), with one X on each dimer atom; the site: 1; the bond: to *GeX (a dimer bond); the atom's end groups: X; the atom's bonds to the solid: 3)", "what_changes": "the halogen X", "here": "I"}], "method": {"slab": "The slab was cut from the bulk crystal, with 7 atomic layers and an H-capped back. The lowest 2 layers and their H are held. For this record DFT relaxed all but the 32 held atoms of the slab's 80 (Ge₅₆H₁₆I₈), in a periodic cell of 11.31 by 11.31 Å at 90° (1.28 nm²) that is 27.5 Å high. The cell's sides and the held atoms' places were set beforehand, with our DFT code, another plane-wave PAW code.", "dft": "Plane-wave PAW DFT in VASP 6.6.1, with a cutoff of 500 eV, a 2×2 mesh of k-points shifted from Γ by 0.5 and 0.5 of a step, Gaussian smearing of 0.01 eV and a dipole correction. Each gas is one molecule in a box, at the same cutoff. The PAW datasets are VASP's Ge_GW, Ge_d, H_GW and I, whose projectors are applied in real space on slabs. Of an element's two, the one with the d shell as valence is for its atoms in the bonds that the search named, those that leave, those bound to N, O or F before the step, and a gas's. Structures were converged on r²SCAN+rVV10's own forces, to 0.045 eV/Å unless a doubt says otherwise, by our optimiser, in which a learned potential only chooses the next point. A few later relaxations took BFGS steps instead. Each energy is then a single point from a fresh start, with its total moment held at a whole number. Where a closed shell on a slab had orbitals that polarise easily, or a narrow gap, a start with opposed moments was tried too, and a triplet if that won, if the gap was narrow or, in r²SCAN+rVV10, if one atom had filled and empty levels close together. A molecule with a small gap was tried at other total moments. Other methods began from r²SCAN+rVV10's moments, and on a slab kept an open shell's total. The lowest state is given, and that search can miss a lower one. The values in HSE06-D3(BJ), rev-vdW-DF2 and RPBE are such single points on r²SCAN+rVV10's structures, and not those methods' own minima or saddles. RPBE has no dispersion term, so can put a state that dispersion binds, as it does a large adsorbed molecule, far too high. Short launches in RPBE start each run, seed its spins, and print the charges of r²SCAN+rVV10's orbitals, which they then hold still. Their energies and forces, of which VASP can warn, aren't used. HSE06's exact exchange is on VASP's coarser grid (PRECFOCK = Fast), which by an estimate puts about 1% of such cases off by 0.02 to 0.05 eV, or over 10% of a small value.", "search": "Paths were searched with the potential PET-MAD (PET-MAD-S 1.6, learned from r²SCAN without spin), with D3(BJ) added. From 1 choice of reacting atoms it relaxed 101 poses with the bonds half made, tried to climb from 7 of them to saddles, and drove the bonds from 10 other starts, and found 12 paths, repeats included. One of the lowest paths was then tried in DFT. Each saddle has a negative curvature in DFT, and was followed down on both sides. A lower path, or another reaction altogether, may exist. Any barrier between the gas and the path's start wasn't searched for in DFT. Beside those counts, a second search from 25 new starts, with another learned potential, offered DFT no further path. The lowest product was also sought by a second search, from new starts.", "clusters": "A value “on a cluster” is the slab's in HSE06-D3(BJ), plus the named method's less HSE06-D3(BJ)'s on H13Ge9I3, which is cut from each structure around the reacting atoms, with H on its 12 cut bonds. A gas is its own cluster. Those runs are PySCF's, all-electron and scalar-relativistic (X2C), with density fitting and no counterpoise correction. The functionals are in x2c-TZVPPall with added diffuse functions, and the VV10 and rVV10 terms are evaluated on densities that were converged without them. Whatever the cluster leaves out, such as most of a molecule's binding by dispersion, stays the hybrid's. As a test of the cut, the change from r²SCAN+rVV10 to HSE06-D3(BJ) in the barrier differs by 0.16 eV between cluster and slab, or 7% of that value. In six steps of deposition, ωB97M-V's values on a cluster lay a mean 0.07 eV (6%) from its values on the whole slab in our DFT code, mostly binding more, and 0.19 eV (25%) for one adsorption.", "zero_point_terms": "They are harmonic, from the vibrations of 10 atoms at and around the reacting bonds, with all the others held. DFT's are from central differences of 0.03 Å, which soften the turning of an X–H, so that a free H₂'s or HF's reads up to about 200i cm⁻¹. "}, "known_errors": ["Where 17 saddles from the same search were set against experiments, mostly for small molecules on silicon and metals, r²SCAN+rVV10's energy from the gas was off by 0.38 eV on average (70% of their mean size), and too low in 16. Against seven measured activation energies of eliminations from silanes, halodisilanes and germanes in the gas, r²SCAN+rVV10 with zero-point terms was off by 0.18 eV on average (8%), and missed our mark on the changes between like reactions (0.28 eV off, or about 100% of their mean size). On those molecules ωB97M-V (7%) and CCSD(T) (5%) met our marks. The highest step of one atom's removal didn't predict the measured activation energies of eight whole etches of Si and SiO₂, and missed our mark. Three of those, all by halogens or their atoms, had a stage for which no path to a stable product was found, and the other five were off by 0.8 eV on average (about 80%). These checks, and any counts of repeated searches, are from calculations in our DFT code, another code. The quickest 26 of 28 steps that were searched afresh in both codes had the same sort of outcome, though in one a search found only a part of the path. Their r²SCAN+rVV10 barriers and other energies differed by a mean 0.018 eV (under 2%), and by at most 0.05 eV but for two reaction energies (0.13 and 0.28 eV), whose searches probably found different products. The other 2 weren't compared.", "In a random 44 steps with a whole barrier, a harder search from another seed moved that by a mean 0.04 eV (3%), and lowered no highest saddle by over 0.05 eV, but in two it found only a barrier 0.3 or 0.5 eV (5 or 48%) higher. Of eight with a partial or stray path, it lowered one by 1.05 eV (75% of those barriers' mean). Of 11 with no barrier, it gave a saddle in one. ", "Energies are electronic ones, extrapolated to no smearing, with no zero-point, thermal or entropy terms and no spin–orbit coupling. They hold for this slab and coverage, and the slab's size wasn't varied for this case."], "reacting_bonds": {"mechanism_searched": "The reacting Ge atom gains I, and the Ge atom from which it parts gains H.", "site_and_mechanism": "directly", "bonds_to_form": ["Ge49–I81", "Ge52–H82"], "bonds_to_break": ["I81–H82", "Ge49–Ge52"]}, "outcome": "One saddle was found on the path.", "values": [{"quantity": "barrier", "definition": "The energy of the saddle less that of the path's start.", "eV": {"r²SCAN+rVV10": 2.39, "HSE06-D3(BJ)": 2.32, "rev-vdW-DF2": 1.95, "RPBE": 2.93, "ωB97M-V on a cluster": 2.67}, "agreement": "The slab's 3 methods with dispersion span 0.44 eV, or 18% of r²SCAN+rVV10's value.", "zero_point_term_to_add_eV": {"r²SCAN+rVV10": -0.08}}, {"quantity": "saddle's energy from the gas", "definition": "The energy of the saddle less that of the reactants apart. It's negative where the saddle lies below the gas's level.", "eV": {"r²SCAN+rVV10": 2.17, "HSE06-D3(BJ)": 2.03, "rev-vdW-DF2": 1.72, "RPBE": 2.97, "ωB97M-V on a cluster": 2.42}, "agreement": "The slab's 3 methods with dispersion agree on the sign, and span 0.45 eV, or 21% of r²SCAN+rVV10's value. RPBE, without dispersion, has the same sign as r²SCAN+rVV10.", "zero_point_term_to_add_eV": {"r²SCAN+rVV10": -0.07}}, {"quantity": "reverse barrier", "definition": "The energy of the saddle less that of the path's end.", "eV": {"r²SCAN+rVV10": 1.03, "HSE06-D3(BJ)": 1.21, "rev-vdW-DF2": 0.87, "RPBE": 0.86, "ωB97M-V on a cluster": 1.55}, "agreement": "The slab's 3 methods with dispersion span 0.34 eV, or 33% of r²SCAN+rVV10's value.", "zero_point_term_to_add_eV": {"r²SCAN+rVV10": -0.13}}, {"quantity": "largest rise", "definition": "Each method's own largest rise from one state to a later one, between the reactants and the products, among the states that it calculated. In r²SCAN+rVV10 it's from the path's start to the saddle.", "eV": {"r²SCAN+rVV10": 2.39, "HSE06-D3(BJ)": 2.32, "rev-vdW-DF2": 1.95, "RPBE": 2.97, "ωB97M-V on a cluster": 2.67}, "agreement": "The slab's 3 methods with dispersion span 0.44 eV, or 18% of r²SCAN+rVV10's value.", "zero_point_term_to_add_eV": {"r²SCAN+rVV10": -0.08}}, {"quantity": "adsorption energy", "definition": "The energy of the path's start less that of the reactants apart. It's negative where the gas binds, before it reacts. Only places near the reacting sites were searched.", "eV": {"r²SCAN+rVV10": -0.22, "HSE06-D3(BJ)": -0.29, "rev-vdW-DF2": -0.23, "RPBE": 0.04, "ωB97M-V on a cluster": -0.24}, "agreement": "The slab's 3 methods with dispersion agree on the sign, and span 0.07 eV, or 32% of r²SCAN+rVV10's value. RPBE, without dispersion, has the opposite sign to r²SCAN+rVV10.", "zero_point_term_to_add_eV": {"r²SCAN+rVV10": 0.02}}, {"quantity": "reaction energy", "definition": "The energy of the path's end less that of the reactants apart. It's negative where the step releases energy. The product is the minimum in which this path ends, and may not be the lowest.", "eV": {"r²SCAN+rVV10": 1.14, "HSE06-D3(BJ)": 0.82, "rev-vdW-DF2": 0.85, "RPBE": 2.11, "ωB97M-V on a cluster": 0.88}, "agreement": "The slab's 3 methods with dispersion agree on the sign, and span 0.32 eV, or 28% of r²SCAN+rVV10's value. RPBE, without dispersion, has the same sign as r²SCAN+rVV10.", "zero_point_term_to_add_eV": {"r²SCAN+rVV10": 0.06}}, {"quantity": "reaction energy to the lowest product found", "definition": "The same equation's energy, to the lowest product found, which was built from another halogen's product of this step, and relaxed by DFT. No path to that product was calculated. This case's series take this value. Its route or site: directly. In it Ge49 is bonded to Ge41, Ge42, I73 and I81; Ge52 is bonded to H82, Ge45, Ge44 and I76; I81 is bonded to Ge49; H82 is bonded to Ge52.", "eV": {"r²SCAN+rVV10": 0.9, "HSE06-D3(BJ)": 0.55, "rev-vdW-DF2": 0.65, "RPBE": 2.01}, "agreement": "The slab's 3 methods with dispersion agree on the sign, and span 0.35 eV, or 39% of r²SCAN+rVV10's value. RPBE, without dispersion, has the same sign as r²SCAN+rVV10."}], "rate_constants": {"about": "log₁₀ of rates in s⁻¹ over one saddle at one site, by harmonic transition-state theory. Each takes its method's energies, and r²SCAN+rVV10's quantum vibrations of the atoms that the zero-point terms cover, with those under 50 cm⁻¹ raised to that. The spread is that of the methods with dispersion. It isn't the whole error, since tunnelling, other paths, anharmonic motion and the other atoms' entropy are left out. None is given where a barrier is too low for the theory, or from a molecule that the method binds by under 3kT. They haven't been checked against measurements, and aren't rates of growth or etching.", "tables": [{"of": "From the gas over the saddle. It's for a free site and an ideal gas at 1 Torr, and holds while adsorbed molecules mostly desorb again. None is given where they would mostly fill the site.", "rates": [{"celsius": 25, "log10_per_second": {"r²SCAN+rVV10": -33.2, "HSE06-D3(BJ)": -30.8, "rev-vdW-DF2": -25.7, "RPBE": -46.7, "ωB97M-V on a cluster": -37.5}, "spread_in_decades": 11.8}, {"celsius": 250, "log10_per_second": {"r²SCAN+rVV10": -17.7, "HSE06-D3(BJ)": -16.4, "rev-vdW-DF2": -13.4, "RPBE": -25.4, "ωB97M-V on a cluster": -20.2}, "spread_in_decades": 6.8}, {"celsius": 600, "log10_per_second": {"r²SCAN+rVV10": -9.3, "HSE06-D3(BJ)": -8.5, "rev-vdW-DF2": -6.7, "RPBE": -13.9, "ωB97M-V on a cluster": -10.8}, "spread_in_decades": 4.1}]}, {"of": "From the path's start over the saddle. The molecule can desorb instead, so this doesn't rank gases by how readily they react.", "rates": [{"celsius": 25, "log10_per_second": {"r²SCAN+rVV10": -26.9, "HSE06-D3(BJ)": -25.8, "rev-vdW-DF2": -19.6, "RPBE": null, "ωB97M-V on a cluster": -31.7}, "spread_in_decades": 12.1}, {"celsius": 250, "log10_per_second": {"r²SCAN+rVV10": -10.2, "HSE06-D3(BJ)": -9.5, "rev-vdW-DF2": -6.0, "RPBE": null, "ωB97M-V on a cluster": -12.9}, "spread_in_decades": 6.9}, {"celsius": 600, "log10_per_second": {"r²SCAN+rVV10": null, "HSE06-D3(BJ)": -0.9, "rev-vdW-DF2": null, "RPBE": null, "ωB97M-V on a cluster": -2.9}}]}, {"of": "Backwards from the path's end over the saddle.", "rates": [{"celsius": 25, "log10_per_second": {"r²SCAN+rVV10": -2.3, "HSE06-D3(BJ)": -5.3, "rev-vdW-DF2": 0.4, "RPBE": 0.5, "ωB97M-V on a cluster": -11.1}, "spread_in_decades": 11.5}, {"celsius": 250, "log10_per_second": {"r²SCAN+rVV10": 4.5, "HSE06-D3(BJ)": 2.8, "rev-vdW-DF2": 6.0, "RPBE": 6.1, "ωB97M-V on a cluster": -0.5}, "spread_in_decades": 6.5}, {"celsius": 600, "log10_per_second": {"r²SCAN+rVV10": 8.2, "HSE06-D3(BJ)": 7.2, "rev-vdW-DF2": 9.1, "RPBE": 9.2, "ωB97M-V on a cluster": 5.2}, "spread_in_decades": 3.9}]}]}, "states": {"about": "All of these are r²SCAN+rVV10's, unless a key names another method. An atom's number is its place in the cell, and a bonded neighbour is any atom within about 1.3 times the sum of the covalent radii, which at a saddle can be a mere contact. Energies count from the surface before the step, with any arriving gas far away. An imaginary wavenumber is from DFT's curvature along a direction that the optimiser's model gave, so its size is roughly a lower limit. Stiff vibrations are the harmonic ones above 1300 cm⁻¹, of the atoms around the reacting bonds alone. A slab's gap and edges are those of the whole thin slab at its k-points, surface states and underside included, so they aren't the material's own. Those points omit Γ, so they can overstate even the slab's gap, and serve only to compare states. Where a molecule has no bound empty level, its LUMO is a state of its box. The dipole is the whole cell's, and is positive where its positive end is on top. Bader's charges are left out where their basins were doubtful, and on a slab with covalent bonds between like atoms, where their signs can mislead. Hirshfeld's are on another scale, and are usually several times smaller. ", "in_order": [{"state": "the surface before the step", "is": "a minimum", "lengths_Å": {"Ge49–Ge52": 2.52}, "bonded_neighbours_Å": {"Ge49": "Ge41 2.43, Ge42 2.43, Ge52 2.52, I73 2.52", "Ge52": "Ge45 2.47, Ge44 2.47, Ge49 2.52, I76 2.53"}, "hirshfeld_charges_e": {"Ge49": 0.04, "Ge52": 0.06}, "gap_eV": {"r²SCAN+rVV10": 1.13, "HSE06-D3(BJ)": 1.51}, "band_edges_from_the_vacuum_eV": {"r²SCAN+rVV10": {"highest_filled": -5.55, "lowest_empty": -4.42}, "HSE06-D3(BJ)": {"highest_filled": -5.81, "lowest_empty": -4.3}}, "dipole_e_Å": -0.6}, {"state": "the arriving gas", "is": "a molecule of HI", "lengths_Å": {"I81–H82": 1.61}, "stiff_vibrations_per_cm": [2345], "bonded_neighbours_Å": {"I81": "H82 1.61", "H82": "I81 1.61"}, "hirshfeld_charges_e": {"I81": -0.04, "H82": 0.04}, "homo_lumo_gap_eV": {"r²SCAN+rVV10": 5.61, "HSE06-D3(BJ)": 6.2}}, {"state": "the path's start", "is": "a minimum", "energy_eV": -0.22, "lengths_Å": {"Ge49–I81": 6.24, "Ge52–H82": 4.65, "I81–H82": 1.62, "Ge49–Ge52": 2.52}, "stiff_vibrations_per_cm": [2231], "bonded_neighbours_Å": {"Ge49": "Ge42 2.47, Ge41 2.48, Ge52 2.52, I73 2.52", "Ge52": "Ge44 2.43, Ge45 2.43, Ge49 2.52, I76 2.53", "I81": "H82 1.62", "H82": "I81 1.62"}, "hirshfeld_charges_e": {"Ge49": 0.06, "Ge52": 0.04, "I81": -0.06, "H82": 0.01}, "gap_eV": {"r²SCAN+rVV10": 1.13, "HSE06-D3(BJ)": 1.51}, "dipole_e_Å": -0.72}, {"state": "the saddle", "is": "a saddle", "energy_eV": 2.17, "lengths_Å": {"Ge49–I81": 3.12, "Ge52–H82": 1.78, "I81–H82": 1.9, "Ge49–Ge52": 2.99}, "angles_deg": {"H82–I81–Ge49": 48, "Ge52–Ge49–I81": 73, "I81–H82–Ge52": 167, "Ge49–Ge52–H82": 51}, "imaginary_wavenumber_per_cm": 632, "bonded_neighbours_Å": {"Ge49": "Ge42 2.46, Ge41 2.50, Ge52 2.99, I73 2.57, I81 3.12", "Ge52": "H82 1.78, Ge44 2.42, Ge45 2.43, Ge49 2.99, I76 2.55", "I81": "H82 1.90, Ge49 3.12", "H82": "Ge52 1.78, I81 1.90"}, "hirshfeld_charges_e": {"Ge49": 0.12, "Ge52": 0.03, "I81": -0.07, "H82": -0.04}, "gap_eV": {"r²SCAN+rVV10": 0.52, "HSE06-D3(BJ)": 0.86}, "dipole_e_Å": -0.67}, {"state": "the path's end", "is": "a minimum", "energy_eV": 1.14, "lengths_Å": {"Ge49–I81": 2.57, "Ge52–H82": 1.54, "I81–H82": 2.72, "Ge49–Ge52": 3.78}, "stiff_vibrations_per_cm": [2005], "bonded_neighbours_Å": {"Ge49": "Ge42 2.46, Ge41 2.56, I81 2.57, I73 2.59", "Ge52": "H82 1.54, Ge44 2.38, Ge45 2.41, I76 2.50", "I81": "Ge49 2.57", "H82": "Ge52 1.54"}, "hirshfeld_charges_e": {"Ge49": 0.12, "Ge52": 0.08, "I81": -0.04, "H82": -0.09}, "gap_eV": {"r²SCAN+rVV10": 1.1, "HSE06-D3(BJ)": 1.49}, "dipole_e_Å": -0.59}]}, "structures": {"about": "Positions in Å of the reacting groups and the atoms that hold them, with the vacuum along +z. The minima and saddles are r²SCAN+rVV10's. The slab is periodic in its plane, so two bonded atoms may be printed a cell apart.", "the path's start": "Ge41 4.33 4.20 14.04; Ge42 7.11 6.98 14.03; Ge44 6.98 1.46 14.03; Ge45 9.86 4.33 14.03; Ge49 6.23 5.09 15.36; Ge52 8.01 3.31 15.22; I73 6.03 5.37 17.86; I76 8.86 2.40 17.43; I81 6.25 2.77 21.16; H82 7.01 2.70 19.72", "the saddle": "Ge41 4.30 4.17 13.98; Ge42 7.23 6.97 13.98; Ge44 6.95 1.50 13.97; Ge45 9.85 4.29 13.94; Ge49 5.99 5.38 15.38; Ge52 8.07 3.25 15.22; I73 4.98 7.42 16.58; I76 9.05 1.52 16.82; I81 6.50 4.40 18.30; H82 7.37 4.01 16.66", "the path's end": "Ge41 4.31 4.29 14.08; Ge42 7.21 6.97 14.09; Ge44 6.94 1.39 13.92; Ge45 9.94 4.28 13.92; Ge49 5.74 5.74 15.64; Ge52 8.27 2.99 15.08; I73 5.30 8.08 16.69; I76 8.88 1.72 17.15; I81 6.38 4.76 17.92; H82 7.23 4.07 15.43"}, "run_times": ["search for the step's paths with the learned potential PET-MAD and D3(BJ) (82 atoms): 1,179 s on 16 vCPUs (AMD EPYC).", "starts for a second search with the learned potential PET-MAD and D3(BJ) (82 atoms): 323 s on 8 vCPUs (AMD EPYC).", "searches for saddles and their ends with a learned potential, and not DFT (82 atoms): 40 s on one shared H100.", "search for the lowest product with the learned potential PET-MAD and D3(BJ) (82 atoms): 182 s on 16 vCPUs (Intel Xeon).", "first guesses at the step's saddles with the learned potential PET-MAD and D3(BJ) (82 atoms): 269 s on 16 vCPUs (AMD EPYC).", "relaxations with a learned potential, and not DFT (82 atoms): 53 s on one shared H100.", "checks of the proposed structures with the learned potential PET-MAD and D3(BJ) (82 atoms): 13 s on 8 vCPUs (AMD EPYC).", "single points of a molecule or a capped cluster in HSE06-D3(BJ), ωB97M-V, r²SCAN+rVV10, in a triple-zeta basis, in PySCF, 4 runs (23 to 25 atoms): 304 to 1,097 s each on 32 vCPUs (Intel Xeon).", "single points of a molecule or a capped cluster in HSE06-D3(BJ), ωB97M-V, r²SCAN+rVV10, in a triple-zeta basis, in PySCF (2 atoms): 15 s on 8 vCPUs (Intel Xeon)."]}